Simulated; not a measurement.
{"formula": "KNa2SbBr6", "space_group": "R3", "property": "relaxed structure and formation energy", "method": {"name": "r²SCAN+rVV10", "program": "dft"}, "notes": ["A learned potential took the relaxation's first steps, and DFT finished it. No distortion of lower symmetry was looked for, except any that an order of spins or orbitals brings, so the crystal may be unstable against one.", "The values with spin–orbit coupling rest on a further run, with no atom moved. All the others leave it out.", "The hull is built from a list of measured and predicted phases of these elements, in the same method. Most of those were relaxed by a learned potential and then loosely by DFT, which in a few left the potential's cell as it was.", "A label such as Na1 counts that element's sites, in the structure's order.", "The formation energy is relative to bcc K, bcc Na, rhombohedral Sb and solid Br₂.", "Our list of phases has no other structure of this formula, so none was compared.", "The gap of a halide in r²SCAN+rVV10 is typically 25 to 35% too narrow, by our tests.", "With spin–orbit coupling a gap in r²SCAN+rVV10 is usually too narrow, so it needn't be nearer the real one than the gap without."], "values": {"formation_energy_eV_per_atom": -1.363, "energy_above_hull_meV_per_atom": 35, "cohesive_energy_eV_per_atom": 2.85, "band_gap_eV": 3.5, "gap_is_direct": false, "least_direct_gap_eV": 3.52, "density_g_per_cm3": 3.53, "volume_Å3_per_atom": 32.3, "magnetic_order": "none", "formation_energy_with_spin_orbit_eV_per_atom": -1.357, "band_gap_with_spin_orbit_eV": 3.19, "least_direct_gap_with_spin_orbit_eV": 3.19, "dimensions_of_bonding": 3, "is_polar": true, "nearest_neighbours_Å": {"Sb–Br": 2.78, "Na–Br": 2.89, "K–Br": 3.17}, "neighbours": {"K": "6 Br (3 at 3.17 and 3 at 3.32 Å) [KBr₆ octahedron, angles 79 to 106°]", "Na1": "6 Br (3 at 2.90 and 3 at 2.95 Å) [NaBr₆ octahedron, angles 81 to 96°]", "Na2": "6 Br (3 at 2.89 and 3 at 3.04 Å) [NaBr₆ octahedron, angles 76 to 101°]", "Sb": "6 Br (3 at 2.78 and 3 at 2.87 Å) [SbBr₆ octahedron, angles 84 to 96°]", "Br1": "1 Sb at 2.87 Å, 2 Na at 2.89 and 2.95 Å and 1 K at 3.32 Å", "Br2": "1 Sb at 2.78 Å, 2 Na at 2.90 and 3.04 Å and 1 K at 3.17 Å"}, "shortest_distances_of_other_pairs_Å": {"Na–Sb": 3.89, "K–Na": 3.91}, "lowest_mixture_of_other_formulas": [{"formula": "K3Sb2Br9", "space_group": "P2_1/c", "share_of_atoms": 0.467, "formation_energy_eV_per_atom": -1.264, "structure_is_by_analogy": true}, {"formula": "NaBr", "space_group": "Fm-3m", "share_of_atoms": 0.4, "formation_energy_eV_per_atom": -1.8, "structure_is_from": "the Materials Project"}, {"formula": "SbBr3", "space_group": "Pnma", "share_of_atoms": 0.133, "formation_energy_eV_per_atom": -0.663, "structure_is_from": "the Materials Project"}], "energy_above_that_mixture_meV_per_atom": 35}, "structure": {"cell": {"a": 7.455, "c": 20.129}, "sites": [["K", "3a", 0, 0, 0], ["Na", "3a", 0, 0, 0.1941], ["Na", "3a", 0, 0, 0.7127], ["Sb", "3a", 0, 0, 0.5194], ["Br", "9b", 0.01, 0.332, 0.1119], ["Br", "9b", 0.0708, 0.715, 0.273]], "relaxed_in": "r²SCAN+rVV10", "before_relaxation": {"source": "a calculated one from the Alexandria database", "space_group": "R3", "cell": {"a": 7.639, "c": 20.701}, "sites": [["K", "3a", 0, 0, 0], ["Na", "3a", 0, 0, 0.1949], ["Na", "3a", 0, 0, 0.7138], ["Sb", "3a", 0, 0, 0.5184], ["Br", "9b", 0.0162, 0.3361, 0.1122], ["Br", "9b", 0.071, 0.7083, 0.2704]]}}, "notes_on_the_results": {"notes": ["Through its 6 Br, Na1 shares edges with 3 Sb, and corners with 6 Na (Na–Br–Na 128 to 147°). Through its 6 Br, Na2 shares a face with 1 Sb, and corners with 6 Na (Na–Br–Na 128 to 147°) and 3 Sb. Through its 6 Br, Sb shares a face with 1 Na, edges with 3 Na, and corners with 3 Na. That count leaves out K.", "No moments survive from a start with parallel spins.", "The band gap is indirect, from a point near k = (0.34, −0.32, 0.04) to the zone-boundary point k = (0, 0, 1.5). The least direct gap lies at a point near k = (0.39, −0.2, 0.28). Here k is in the reciprocal axes of the conventional cell."], "on_the_method": {"known_error": "On compounds with a large volume per atom in our tests, it missed measured formation enthalpies by 0.06 eV per atom and volumes by 1.7% on average. Its competing phases and elements may have used any of our builds. Put on one zero, their energies agreed within 0.13 meV per atom in nine of ten, but about one magnetic run in fifty ended in another state."}}, "run_times": {"relaxation_and_ground_state": ["The learned potential PET-MAD, first guess at the structure, which DFT may not use (10 atoms): 15 s on 4 vCPUs (Intel Xeon).", "r²SCAN+rVV10 single point, 3 runs (10 atoms): from 8 s (3×3×3 k-mesh, spin-polarised) to 24 s (5×5×5 k-mesh) on 4 vCPUs, summing to 44 s.", "r²SCAN+rVV10 relaxation (10 atoms, 3×3×3 k-mesh, 6 steps): 15 s on 4 vCPUs (Intel Xeon).", "r²SCAN+rVV10 single point with band energies (10 atoms, 3×3×3 k-mesh, bands at 52 k-points): 10 s on 16 vCPUs (Intel Xeon).", "r²SCAN+rVV10 single point with band energies, 2 runs (10 atoms, 3×3×3 k-mesh): 8 s (bands at 30 k-points) and 9 s (bands at 34 k-points) on 4 vCPUs (AMD EPYC).", "r²SCAN+rVV10+SOC single point with band energies, 2 runs (10 atoms, 25 k-points): 7 s (bands at 11 k-points) and 13 s (with a search for the band edges over many further k-points) on 16 vCPUs (Intel Xeon).", "Together these used 14 vCPU-minutes."]}}